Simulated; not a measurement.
{"title": "Electromigration: the electrons' wind on dissolved Mn as it jumps into a vacancy of Cu", "method": "Plane-wave PAW DFT, at 570 eV with a Fermi–Dirac smearing of 0.1 eV and no spin–orbit coupling, in a cell of 64 sites at the cold lattice. r²SCAN relaxed this named jump's ends, from shaken starts, and its path, by a nudged elastic band of five images, and searched its start and top for lower electronic states. Other routes through the crystal weren't searched here. On a spline through that band, and with no further relaxation, 15 images (half of them by symmetry) gave self-consistent Hamiltonians on 5×5×5 k-points, which the program projected on s, p and d orbitals on 2×2×2. The highest energy is that of a parabola through the top three. The wind is from our own script, and not from that program. It sets each Hamiltonian into the infinite crystal, solves for the scattered waves at the Fermi level (broadened by 0.06 eV) to all orders, fills them as a current would with one relaxation time for all, in both spins, and sums their work on the atom and its yielding neighbours. Between images it interpolates the Hamiltonians by a cubic, and takes more points of that wherever the force peaks. PBEsol and RPBE take the same path, scaled to each one's own volume of the crystal, and start from the same spin state. This is a jump in the bulk, whereas atoms in a thin line mostly move along its boundaries and faces.", "our tests": "From cells of 64 sites to ones of 108 or 125, r²SCAN's K changed by 1 to 11% for the own atoms of Al, Cu and Mo, by 9 µΩ·cm (over half of a value near zero) for Rh's, and by 40% for Ni in NiAl. From about 100 sites to twice as many, it changed by 7% for that jump and by 4% for one of Al in CuAl2. Twice as many images changed it by 2% or less for Mn in Cu and Nb in Al3Nb, by 3 and 12 µΩ·cm (17% and nearly all, of values near zero) for Ir in IrAl and Rh in RhSi, and by 6 to 48% for Co in Cu, Rh, Ir, W and Co2Si, whose electronic state seems to switch on the way. A band of 11 images changed it by at most 5% in five crooked jumps, and twice the broadening raised Mo's by 11%. On unrelaxed jumps in PBEsol, a rough second route through the program's own linear response gave the force at the top within about 15% in Cu and Al and 35% in Mo. The single relaxation time is untested, and matters most where electrons and holes nearly cancel.", "lab check": "This method missed its lab check. Against 14 firmly measured effective charges times resistivities, nearly all in noble or simple metals, the main method had the wrong sign in 1 (sodium, whose cold cell distorted), and erred by a factor of 1.7 on average, with a wrong sign counted as tenfold. Against 14 less certain ones it had the wrong sign in 4, and the factor was 3.3. In transition metals its sign was wrong in 3 of 4. Most measurements include the direct force, and laboratories differ severalfold. We found none for Ru, Mo, Rh, Ir, W or a compound.", "host": {"formula": "Cu", "structure": "fcc", "space group": "Fm-3m (225)", "a, b and c in r²SCAN, Å": [3.576, 3.576, 3.576]}, "jump": {"sites": "from the Cu site to another", "length, Å": 2.53, "in units of a, b and c": [0.0, 0.5, 0.5]}, "result": {"about": "K is the current's work over the whole jump, divided by the jump's length, the charge e and the current density. It's negative where the atom is pushed along the electrons' flow, towards the anode, and K over the metal's resistivity is the wind's part of this jump's effective charge Z*. The field's direct force isn't in it. An element's measured Z* combines all the jumps that carry it through the crystal, and a solute's also has the flow of vacancies around it.", "the wind's coefficient K, in µΩ·cm, for a current along the jump": {"r²SCAN": -40, "PBEsol": -78, "RPBE": -60}, "K with the Fermi level 0.05 eV lower and higher, in r²SCAN": [-38, -43], "direction": "As calculated, with the current along the jump, the wind pushes it along the electrons' flow in each method, and their range is 64% of their mean. This record's doubts may reach the sign too.", "the size of its mean force at 10 MA/cm², in r²SCAN, eV/µm": 0.04, "the highest energy over the start, with no current, eV": {"r²SCAN": 0.55, "PBEsol": 0.64, "RPBE": 0.53}, "rates": {"about": "The common logarithm of (kT/h) exp(−E/kT), per second, for this jump once the vacancy is there, with the highest energy as E. The prefactor is assumed, so it may be a power of ten or two off. In our tests, larger cells changed such barriers by up to 7%, or by up to about 2.5 powers of ten at 105 °C.", "105 °C": {"r²SCAN": 5.6, "PBEsol": 4.4, "RPBE": 5.8}, "400 °C": {"r²SCAN": 9.0, "PBEsol": 8.4, "RPBE": 9.2}}}, "along the path, in r²SCAN": {"the atom's progress along the jump at each image, Å": [0.12, 0.25, 0.39, 0.55, 0.72, 0.9, 1.08, 1.26, 1.44, 1.63, 1.81, 1.98, 2.14, 2.28, 2.4], "energy at each image, eV": [0.0, 0.02, 0.09, 0.2, 0.32, 0.44, 0.52, 0.55, 0.52, 0.44, 0.32, 0.2, 0.09, 0.02, 0.0], "K in each stretch between images, µΩ·cm": [-60, -53, -46, -41, -39, -39, -40, -40, -39, -39, -41, -46, -53, -60], "its nearest atoms in r²SCAN, Å": {"at the start": ["4 Cu at 2.52", "2 Cu at 2.55", "4 Cu at 2.60", "1 Cu at 2.65"], "at the top": ["4 Cu at 2.40", "4 Cu at 2.75"]}, "its moment at each image, μB": [4.0, 4.0, 4.0, 4.1, 4.1, 4.1, 4.1, 4.1, 4.1, 4.1, 4.1, 4.1, 4.0, 4.0, 4.0], "the whole defect's resistivity, µΩ·cm per at.%": {"by our script, with Ziman's formula, along the jump": {"at the start": 3.21, "at the middle image": 2.69}, "at the start, as a mean over directions": {"by that formula": 3.7, "by the program's own solver, in r²SCAN": 3.74}}}, "doubts": ["Some of these results are doubtful; see the notes after them."], "series": ["The electrons' wind on dissolved Mn in conductors for wiring", "The electrons' wind on atoms that jump 2.53 Å into a vacancy of Cu"], "structures, in r²SCAN": {"crystal": {"primitive vectors, Å": [[0.0, 1.7879, 1.7879], [1.7879, 0.0, 1.7879], [1.7879, 1.7879, 0.0]], "atoms, Å": ["Cu 0 0 0"], "supercell, in primitive vectors": [[4, 0, 0], [0, 4, 0], [0, 0, 4]]}, "the jump's two sites, Å": [[0.0, 0.0, 0.0], [0.0, 1.7879, 1.7879]], "the atom and its nearest at the start, from its first site": ["Mn 0 0.088 0.088", "Cu 1.834 1.815 0.008", "Cu 1.834 0.007 1.815", "Cu -1.834 1.815 0.008", "Cu -1.835 0.007 1.816", "Cu -0.001 -1.787 1.811", "Cu 0 1.81 -1.787", "Cu 1.794 0.009 -1.788", "Cu -1.795 -1.789 0.009", "Cu -1.795 0.009 -1.788", "Cu 1.794 -1.788 0.009", "Cu 0 -1.783 -1.783", "Cu 0 3.531 0.026", "Cu 0 0.026 3.532", "Cu -3.585 0 0", "Cu 3.584 0 0", "Cu 0 0.005 -3.57", "Cu 0 -3.57 0.005"], "the atom and its nearest at the top, from its first site": ["Mn 0 0.894 0.894", "Cu 1.992 1.842 -0.053", "Cu 1.992 -0.053 1.842", "Cu -1.992 -0.054 1.841", "Cu -1.992 1.841 -0.054", "Cu -0.001 -1.713 1.774", "Cu 0.001 3.501 0.014", "Cu 0 1.773 -1.713", "Cu 0 0.015 3.502", "Cu -1.757 1.766 3.517", "Cu 1.757 0.022 -1.729", "Cu -1.758 -1.731 0.021", "Cu -1.758 0.022 -1.73", "Cu 1.758 1.766 3.518", "Cu -1.757 3.518 1.766", "Cu 1.757 -1.73 0.022", "Cu 1.758 3.518 1.767", "Cu 0 3.541 3.541", "Cu 0 -1.753 -1.753"]}, "notes_on_the_results": {"doubts": ["The functionals differ widely here. A magnetic defect's scattering depends on how near each puts its spin-split levels to the Fermi level, so the first one's value is no surer than the others'."]}, "run_times": ["r²SCAN relaxation of the perfect crystal (1 atoms): 4 s on 8 vCPUs (AMD EPYC).", "r²SCAN relaxations and nudged elastic band in the DFT code (63 atoms): 1,978 s on 16 vCPUs (AMD EPYC).", "r²SCAN single points along a jump, with their models in local orbitals, in the DFT code (63 atoms): 1,695 s on 16 vCPUs (AMD EPYC).", "PBEsol stresses of the perfect crystal, for its volume, in the DFT code (1 atoms): 5 s on 8 vCPUs (AMD EPYC).", "PBEsol single points along a jump, with their models in local orbitals, in the DFT code (63 atoms): 5,244 s on 16 vCPUs (Intel Xeon Platinum 8259CL).", "RPBE stresses of the perfect crystal, for its volume, in the DFT code (1 atoms): 6 s on 8 vCPUs (AMD EPYC).", "RPBE single points along a jump, with their models in local orbitals, in the DFT code (63 atoms): 1,552 s on 16 vCPUs (AMD EPYC).", "r²SCAN residual resistivity in the DFT code (63 atoms): 206 s on 16 vCPUs (AMD EPYC)."]}